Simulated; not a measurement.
{"formula": "Ac2InSbO7", "space_group": "Imma", "property": "Mössbauer parameters", "of": {"nucleus": "121Sb"}, "method": {"name": "r²SCAN", "program": "dft", "known_error": "In our tests its isomer shifts missed 16 measured ones by 0.5 mm/s on average, and its quadrupole couplings missed 83 measured ones of various elements, three of them Sb's, by 10% in the median."}, "notes": ["The parameters are for atoms at rest. Velocities are for the γ ray of 37.13 keV. The coupling is eQVzz, for the ground level's tabulated quadrupole moment Q of −543 mb (Stone, IAEA, INDC(NDS)-0833, 2021).", "The isomer shift is against InSb, from the density at the nucleus by a straight line that is fitted to the measured shifts of 16 sites. In our tests that line put InSb itself at +0.47 mm/s, and not at zero. How well it ranks similar crystals hasn't been tested.", "Spin–orbit coupling is left out, which can move the gradients at and beside In and Sb. In our tests it moved some heavy elements' by next to nothing, and Bi's in Bi₂Se₃ by over half.", "The remaining notes are on the crystal's structure and ground state.", "The gap in r²SCAN is typically 20 to 30% too narrow, by our tests."], "structure": {"cell": {"a": 7.692, "b": 7.804, "c": 10.987}, "sites": [["In", "4c", 0.25, 0.25, 0.25], ["Ac", "4a", 0, 0, 0], ["Ac", "4d", 0.25, 0.25, 0.75], ["Sb", "4b", 0, 0, 0.5], ["O", "4e", 0, 0.25, 0.1607], ["O", "4e", 0, 0.25, 0.5622], ["O", "4e", 0, 0.25, 0.8741], ["O", "16j", 0.1896, 0.0346, 0.3783]], "relaxed_in": "r²SCAN", "starting_structure": "a guess, made by putting other elements into another crystal's structure, and relaxing or resizing it with learned potentials"}, "values": {"sites": {"Sb": {"isomer_shift_mm_per_s": 7.5, "quadrupole_coupling_mm_per_s": -5.68, "Vzz_1e21_V_per_m2": 13.0, "asymmetry": 0.2, "Vzz_axis": "towards a neighbouring O"}}}, "ground_state": {"method": "r²SCAN", "program": "dft", "energy_above_hull_meV_per_atom": 0, "magnetic_order": "none"}, "notes_on_the_results": {"notes": ["By Löwdin's projections, Sb's valence shell holds 1.00 s and 1.75 p electrons, of which the p orbital along the axis of Vzz holds 0.58 electrons, and the two across it 0.59 each on average. These counts move charge from anions to cations, so they compare only between sites with like neighbours, and to about 0.03 electron. In our tests an imbalance of under 0.2 electron followed the gradient poorly. In a few test crystals an s electron was worth about −19 mm/s of shift, and a p electron +1."]}, "run_times": {"this_property": ["r²SCAN single point with electric field gradients (22 atoms, 5×5×5 k-mesh): 69 s on 4 vCPUs (Intel Xeon).", "r²SCAN single point (22 atoms, 5×5×5 k-mesh): 86 s on 4 vCPUs (Intel Xeon).", "Together these used 10 vCPU-minutes."]}}